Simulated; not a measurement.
{"material": "amorphous Si₇₃Al₂₇ oxynitride with 36% N", "family": "silicate glasses and oxynitrides", "design": {"base": "Si", "second": "Al", "second_percent": 27, "third": null, "third_percent": 0, "fourth": null, "fourth_percent": 0, "nitrogen": 36}, "nominal_atomic_percent": {"Al": 10.46, "N": 22.05, "O": 39.2, "Si": 28.29}, "method": "One cell of this glass, which learned potentials quenched from the melt and DFT then relaxed. One cell's values scatter about the glass's. Springs kept the hot anions from pairing. So fast a quench leaves more disorder than a real glass has, and the composition may really crystallise or unmix. VASP then calculated the cells in r²SCAN+rVV10 at one k-point, without spin. A cell counts as relaxed if no force is over 0.15 eV/Å. A learned potential proposes how the ions follow a strain or a field, and directions in which it slides are pinned. That can leave one cell's modulus a fifth too high. The moduli are Voigt's averages, an upper bound. Neighbours are counted within 1.32 times the cation's usual distance to its three nearest anions, and their means are over the cations. The mean bond length averages each kind of bond's median. The formation energy is from the elements' crystals and molecules, whose runs had their own cutoff and k-meshes, with no correction. The electrons' responses are plain r²SCAN's. The spectrum is of independent electrons on a finer mesh, with the empty bands raised by HSE06's shift. Tauc's line is fitted where α is 30,000 to 200,000 per cm, and no gap is given where it ends well below the cells' lowest transitions. The index is at 633 nm, from ε∞ in a finite field, with that spectrum's dispersion.", "check_against_measurements": {"summary": "Against measurements on dense films and bulk glasses of oxides and oxynitrides, this method's mean error, and its root-mean-square error in a change, were: density 1% low and 5% (45 cases); Young's modulus 18% low and 21% (29 cases); index 1% high and 3% (34 cases); dielectric constant κ 3% low and 37% (76 cases); Tauc gap 13% low and 23% (31 cases, and 1 with no value). Over amorphous materials of all sorts, they were 1% high and 2% for 50 bond lengths, and 1% high and 13% for 53 coordination numbers. No formation energy or thermal conductivity was compared.", "properties": {"density": {"bar": "met", "least_change_taken_as_resolved": "12%"}, "Young's modulus": {"bar": "missed, with an error in a change of 21% (23% among films), against a bar of 11% and 64% for predicting no change", "least_change_taken_as_resolved": "26%"}, "refractive index": {"bar": "missed, with an error in a change of 4.1% among films, against a bar of 3.5% and 19% for predicting no change", "least_change_taken_as_resolved": "7%"}, "dielectric constant κ": {"bar": "missed, with an error in a change of 37% (45% among films), against a bar of 15% and 90% for predicting no change", "least_change_taken_as_resolved": "45%"}, "Tauc gap": {"bar": "missed, with an error in a change of 23%, against a bar of 9% and 39% for predicting no change", "least_change_taken_as_resolved": "26%"}, "mean bond length": {"bar": "missed, with an error in a change of 2.7% among films, against a bar of 2% and 22% for predicting no change", "least_change_taken_as_resolved": "4%"}, "mean coordination number": {"bar": "missed, with an error in a change of 13% (15% among films), against a bar of 10% and 69% for predicting no change", "least_change_taken_as_resolved": "17%"}}}, "atoms_in_the_cell": {"Al": 10, "N": 22, "O": 40, "Si": 29}, "density_g_per_cm3": 2.906, "youngs_modulus_gpa": 166.029, "mean_coordination": 4.077, "mean_bond_length_angstrom": 1.715, "formation_energy_ev_per_atom": -2.266, "static_dielectric_constant": 6.886, "refractive_index": 1.755, "tauc_gap_ev": 5.668, "bulk_modulus_gpa": 121.599, "shear_modulus_gpa": 65.24, "electronic_dielectric_constant": 3.023, "hse06_gap_between_levels_at_gamma_ev": 4.844, "failures": [], "structure_from_the_learned_potential": {"cubic_cell_side_angstrom": 10.526, "positions_angstrom": {"Al": [[1.399, 5.738, 3.795], [5.268, 0.488, 9.432], [7.762, 7.713, 5.67], [8.061, 10.354, 7.312], [1.844, 3.103, 2.229], [4.285, 0.694, 4.12], [0.131, 10.428, 6.09], [6.5, 3.334, 10.395], [7.24, 2.266, 4.989], [2.661, 10.43, 7.56]], "N": [[1.803, 7.593, 4.181], [1.064, 4.759, 2.217], [7.198, 2.135, 1.091], [9.682, 1.094, 10.455], [8.721, 8.73, 9.944], [7.61, 6.558, 8.494], [8.712, 3.295, 4.457], [1.666, 1.523, 1.181], [9.765, 1.619, 2.335], [6.354, 5.0, 7.228], [5.767, 2.262, 3.778], [3.923, 8.644, 2.159], [3.758, 4.086, 7.254], [8.493, 8.844, 1.842], [1.455, 0.27, 9.012], [1.275, 3.619, 6.569], [3.127, 8.826, 6.682], [6.013, 7.819, 6.435], [6.054, 9.733, 0.261], [3.772, 0.166, 10.445], [5.107, 10.369, 5.513], [10.328, 6.68, 0.563]], "O": [[5.948, 4.638, 0.785], [4.362, 6.78, 0.489], [6.867, 7.147, 0.683], [6.41, 8.674, 3.335], [6.567, 0.281, 8.167], [3.604, 4.768, 9.776], [7.491, 0.462, 3.239], [2.172, 6.994, 9.586], [8.523, 8.936, 4.675], [9.711, 0.258, 7.637], [1.983, 6.375, 6.707], [7.411, 0.829, 6.036], [0.426, 9.513, 1.211], [10.512, 5.444, 4.772], [4.659, 6.834, 8.477], [3.56, 3.365, 2.584], [0.563, 8.794, 6.279], [2.679, 4.852, 4.728], [2.766, 10.298, 3.881], [5.426, 6.298, 2.736], [7.695, 3.743, 9.224], [4.257, 8.025, 4.487], [9.863, 0.836, 4.912], [10.317, 7.245, 8.45], [5.878, 2.502, 6.463], [2.639, 2.486, 9.365], [1.662, 0.902, 6.283], [8.001, 6.091, 5.099], [9.438, 3.86, 0.758], [1.037, 2.511, 4.056], [8.418, 8.622, 7.194], [5.117, 4.443, 4.913], [10.305, 2.525, 8.424], [9.233, 4.611, 7.323], [5.189, 2.597, 9.397], [4.989, 0.515, 2.326], [8.951, 5.503, 2.704], [3.428, 2.264, 4.932], [4.284, 0.722, 7.798], [0.722, 4.9, 8.982]], "Si": [[7.874, 9.387, 3.297], [4.408, 3.36, 3.925], [5.256, 4.042, 6.48], [3.656, 6.368, 9.659], [7.359, 8.693, 0.502], [10.08, 5.179, 1.558], [9.883, 2.117, 3.947], [0.201, 0.643, 1.261], [2.401, 1.096, 10.215], [2.444, 4.862, 6.339], [3.809, 3.45, 8.906], [8.932, 2.304, 0.965], [2.837, 8.74, 3.515], [0.65, 6.425, 9.56], [0.111, 3.933, 7.805], [1.847, 7.868, 5.971], [4.678, 8.771, 5.956], [1.825, 2.365, 5.52], [5.702, 6.137, 1.123], [8.793, 7.76, 8.569], [4.581, 9.879, 1.136], [5.706, 0.828, 6.762], [7.827, 4.875, 8.11], [6.431, 1.415, 2.424], [5.116, 7.813, 3.104], [6.057, 6.652, 7.67], [9.788, 8.378, 0.818], [9.017, 5.098, 4.314], [10.452, 1.017, 8.937]]}}, "structure_relaxed_by_dft": {"cubic_cell_side_angstrom": 10.511, "positions_angstrom": {"Al": [[1.399, 5.73, 3.785], [5.262, 0.5, 9.42], [7.752, 7.705, 5.667], [8.044, 10.34, 7.313], [1.843, 3.107, 2.214], [4.271, 0.698, 4.109], [0.122, 10.409, 6.075], [6.493, 3.323, 10.364], [7.23, 2.245, 4.968], [2.653, 10.408, 7.552]], "N": [[1.788, 7.58, 4.174], [1.06, 4.759, 2.211], [7.178, 2.122, 1.078], [9.667, 1.089, 10.44], [8.718, 8.718, 9.934], [7.614, 6.542, 8.484], [8.697, 3.294, 4.454], [1.667, 1.528, 1.183], [9.744, 1.62, 2.329], [6.339, 4.987, 7.234], [5.748, 2.273, 3.766], [3.915, 8.629, 2.164], [3.748, 4.07, 7.239], [8.49, 8.854, 1.844], [1.452, 0.264, 8.999], [1.272, 3.608, 6.556], [3.114, 8.81, 6.673], [6.009, 7.812, 6.434], [6.043, 9.72, 0.254], [3.768, 0.175, 10.428], [5.098, 10.352, 5.5], [10.311, 6.674, 0.562]], "O": [[5.965, 4.634, 0.773], [4.361, 6.762, 0.51], [6.87, 7.144, 0.692], [6.397, 8.68, 3.309], [6.556, 0.279, 8.165], [3.599, 4.758, 9.766], [7.469, 0.482, 3.254], [2.176, 6.987, 9.579], [8.514, 8.929, 4.674], [9.697, 0.252, 7.621], [1.976, 6.361, 6.692], [7.401, 0.826, 6.034], [0.438, 9.501, 1.215], [10.504, 5.424, 4.766], [4.66, 6.827, 8.476], [3.558, 3.375, 2.567], [0.55, 8.777, 6.265], [2.682, 4.833, 4.711], [2.752, 10.285, 3.878], [5.436, 6.284, 2.748], [7.694, 3.71, 9.194], [4.25, 8.005, 4.489], [9.851, 0.846, 4.904], [10.317, 7.234, 8.437], [5.865, 2.493, 6.439], [2.626, 2.483, 9.345], [1.657, 0.889, 6.272], [7.992, 6.085, 5.105], [9.411, 3.859, 0.759], [1.041, 2.51, 4.035], [8.401, 8.61, 7.191], [5.113, 4.451, 4.908], [10.279, 2.512, 8.4], [9.228, 4.608, 7.304], [5.178, 2.587, 9.378], [4.971, 0.511, 2.323], [8.935, 5.506, 2.704], [3.419, 2.257, 4.916], [4.275, 0.717, 7.783], [0.725, 4.883, 8.983]], "Si": [[7.864, 9.388, 3.297], [4.391, 3.372, 3.92], [5.249, 4.035, 6.47], [3.658, 6.36, 9.659], [7.354, 8.692, 0.504], [10.063, 5.176, 1.557], [9.871, 2.126, 3.935], [0.204, 0.65, 1.262], [2.392, 1.096, 10.203], [2.44, 4.849, 6.323], [3.798, 3.444, 8.888], [8.91, 2.298, 0.957], [2.826, 8.724, 3.513], [0.655, 6.413, 9.553], [0.115, 3.923, 7.796], [1.836, 7.855, 5.96], [4.668, 8.758, 5.958], [1.819, 2.353, 5.508], [5.712, 6.126, 1.134], [8.793, 7.749, 8.558], [4.568, 9.86, 1.128], [5.692, 0.824, 6.752], [7.821, 4.86, 8.093], [6.407, 1.423, 2.416], [5.111, 7.803, 3.103], [6.056, 6.644, 7.667], [9.779, 8.373, 0.824], [9.001, 5.087, 4.315], [10.435, 1.008, 8.922]]}}, "run_times": ["melt and quench on the learned potential PET-MAD-S 1.6 (with VASP's single points, to correct its pressure), 6 runs (98 to 103 atoms): 5,505 to 7,292 s each on 4 vCPUs (AMD EPYC).", "r²SCAN+rVV10 relaxation in VASP, 6 runs (98 to 103 atoms): 169 to 519 s each on 16 vCPUs (AMD EPYC).", "r²SCAN response to a field in VASP, 4 runs (101 to 103 atoms): 722 to 922 s each on 16 vCPUs (AMD EPYC, Intel Xeon).", "r²SCAN+rVV10 force constants in VASP, 4 runs (101 to 103 atoms): 559 to 689 s each on 16 vCPUs (AMD EPYC).", "r²SCAN+rVV10 elastic constants in VASP, 6 runs (98 to 103 atoms): 494 to 912 s each on 16 vCPUs (AMD EPYC, Intel Xeon).", "HSE06 levels in VASP, 4 runs (101 to 103 atoms): 114 to 225 s each on 16 vCPUs (AMD EPYC).", "r²SCAN optical spectrum in VASP, 4 runs (101 to 103 atoms): 505 to 747 s each on 16 vCPUs (AMD EPYC)."]}